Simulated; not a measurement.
{"step": "SiClCH3* → CH3* + SiCl*", "face": "C54-TiSi₂(111)", "about": "Part of a network of reactions for the thermal atomic layer deposition of TiSi2 on itself. The slab was cut from the crystal at rev-vdW-DF2's lattice (a = 4.805, b = 8.267, c = 8.541 Å), and is 6.9 Å thick, with its lowest 42% of atoms held and Si outermost. In rev-vdW-DF2 it had the lowest surface energy of 26 endings of 9 low-index faces that aren't polar, each in its smallest cell, at chemical potentials midway between those of the film's equilibria with its two neighbouring solids. In rev-vdW-DF2's tests of this slab with Cl, CO and an adatom, a finer k-mesh than the energies' moved an energy of adsorption by up to 0.01 eV (1.1%), a wider cell (where the site was the same) by 0.006 eV (0.5%), and more held layers by 0.04 eV (3.5%), where the percentages are of those energies' mean size. The film is taken to be this form of the crystal, though it may grow in another, or be amorphous.", "method": "Plane-wave PAW DFT in our DFT code. rev-vdW-DF2 made the structures and vibrations, from starts that learned potentials proposed, and r²SCAN+rVV10, optB88-vdW and RPBE are single points on those structures. optB88-vdW is close kin to rev-vdW-DF2, so their agreement shows little, and RPBE has no dispersion, so it binds large fragments too weakly. A star marks what is adsorbed. Each fragment is alone in its cell on a clean face, where a film that grows is crowded and rough. Energies are electronic, with no zero-point energy unless they say so. The slab is Ti24Si48, with its lowest 30 atoms held, in a cell of 1.36 nm² by 22.5 Å, with a dipole correction. Its k-mesh is 2×2 shifted for structures and 3×3 for energies, which are extrapolated from a Gaussian smearing of 0.2 eV. Each energy had a search for lower electronic states. rev-vdW-DF2's also tested for a magnet, and the other methods have spin only where it found one. Wavenumbers are with the slab held still, so by the reduced mass the stretch of a bond to one of its atoms is too low, by up to about half where that atom is much the lighter. Reactants and products are each at their lowest found, and apart, from runs that aren't among those timed here. Atoms count as bonded within 1.22 times the sum of their covalent radii plus 0.1 Å, and hollows of different stacking aren't told apart.", "search": "The learned potential PET-MAD began 18 scans and 40 guesses with the bonds half made, and refined the lowest, which it also tried at 24 other places. Another learned potential climbed from 32 copies of the lowest tops. DFT tried 4 of the lowest paths, and a lower one may exist. Moves between sites and conformers are taken to be faster than the step. One calculator jumped between all these structures, which is the likely cause of any warning on its trajectory's energy.", "known_errors": ["Against 15 barriers of small molecules on Ru, Rh, Ir and NiAl, derived from measurements (three are those of functionals that match molecular beams, one of them RPBE), the mean absolute error was 0.41 eV (46% of the mean size) in rev-vdW-DF2, 0.50 (55%) in r²SCAN+rVV10, 0.35 (39%) in optB88-vdW and 0.16 (18%) in RPBE. On average rev-vdW-DF2 put the 7 from the gas 0.56 eV (77%) too low, the 5 splittings on the surface 0.29 eV (31%) too low and the 3 recombinations 0.28 eV (22%) too high. In rev-vdW-DF2, 29 differences between them of over 0.2 eV (0.87 on average) were 58% off, and 86% had the right sign. So rev-vdW-DF2 missed our pass mark (0.2 eV and 25%, with differences under 50% off and 85% right in sign). RPBE met it. Trends between faces are barely tested. No measured case had a halogen, a precursor or a large ligand, or was on Mo or a silicide.", "A random 162 steps were searched again on PET-MAD alone, about three times as hard and from another seed. In rev-vdW-DF2 its top was over 0.1 eV lower (about 14% of a typical barrier) in 24, and that much higher in 11. Only 10 of the lower ones were converged saddles that lead to the products, and those were at most 0.5 eV lower.", "As a test of the program alone, VASP made r²SCAN+rVV10 single points on the same structures for 1099 steps of smaller fragments without spin. Its barriers differed from our DFT code's by a mean 0.004 eV (0.6% of their mean size), and by at most 0.03."], "outcome": "The top is a saddle that was converged on DFT's forces, with a negative curvature along its mode. DFT relaxations from its two sides gave the structures before and after it. Those could stop at 0.05 eV/Å, so either may be a shelf and no true minimum.", "top_above_the_reactants_eV": {"rev-vdW-DF2": 1.29, "r²SCAN+rVV10": 1.39, "optB88-vdW": 1.32, "RPBE": 1.27, "range": "0.12 eV, 9% of their mean size (0.10 eV without RPBE)"}, "reaction_energy_eV": {"rev-vdW-DF2": 0.4, "r²SCAN+rVV10": 0.47, "optB88-vdW": 0.52, "RPBE": 0.53, "range": "0.13 eV, 27% of their mean size (0.12 eV without RPBE)", "signs": "agree"}, "rates": {"about": "By transition-state theory, at kT/h over the highest in free energy of the top and the two sides, with no tunnelling, diffusion or count of equivalent paths. Where two fragments meet, a constant is per site, and is to be multiplied by both coverages. The adsorbate's atoms vibrate harmonically on a rigid slab, with imaginary modes and those under 50 cm⁻¹ raised to that, which understates the entropy of what is loosely bound.", "°C": [200, 300, 400], "forward": {"rev-vdW-DF2_zero_point_change_to_the_top_eV": -0.05, "rev-vdW-DF2_prefactor_over_the_top_at_300_°C_per_s": "4.0e+12", "log10_rate_constant_per_s": {"rev-vdW-DF2": [-0.7, 1.6, 3.3], "r²SCAN+rVV10": [-1.8, 0.7, 2.5], "optB88-vdW": [-1.0, 1.4, 3.1], "RPBE": [-0.4, 1.9, 3.5], "range": [1.4, 1.2, 1.0], "range_without_RPBE": [1.1, 0.9, 0.8]}}, "backward": {"rev-vdW-DF2_zero_point_change_to_the_top_eV": -0.02, "rev-vdW-DF2_prefactor_over_the_top_at_300_°C_per_s": "9.7e+12", "log10_rate_constant_per_s": {"rev-vdW-DF2": [3.7, 5.4, 6.5], "r²SCAN+rVV10": [3.3, 5.1, 6.3], "optB88-vdW": [4.7, 6.2, 7.2], "RPBE": [5.4, 6.7, 7.7], "range": [2.1, 1.6, 1.4], "range_without_RPBE": [1.4, 1.1, 0.9]}}}, "in_rev-vdW-DF2": {"apart": {"SiClCH3*": "Si to 2 Si and 1 Ti", "CH3*": "C to 1 Si", "SiCl*": "Si to 3 Si and 2 Ti"}, "along_the_path": {"before": {"eV_against_the_top_on_the_structures_mesh": -1.3, "parting_C1–Si5_Å": 1.89, "bonded": "Si to 2 Si and 1 Ti"}, "top": {"eV_against_the_top_on_the_structures_mesh": 0.0, "parting_C1–Si5_Å": 2.38, "bonded": "C to 1 Si; Si to 2 Si and 1 Ti"}, "after": {"eV_against_the_top_on_the_structures_mesh": -0.69, "parting_C1–Si5_Å": 4.17, "bonded": "C to 1 Si; Si to 3 Si and 2 Ti"}}, "at_the_top": {"bonds_to_the_slab_Å": {"C1–Si(s)": [2.1], "Si5–Ti(s)": [2.4], "Si5–Si(s)": [2.45, 2.45]}, "own_bonds_Å": {"C1–H2": 1.1, "C1–H3": 1.1, "C1–H4": 1.1, "C1–Si5": 2.38, "Si5–Cl6": 2.08}, "bader_charge_e": -0.56, "bader_charges_e": {"C1": -0.66, "H2": 0.04, "H3": 0.06, "H4": 0.04, "Si5": 0.69, "Cl6": -0.72}, "work_function_eV": {"clean": 4.68, "with_it": 4.48}, "d_band_centre_of_the_bonded_atoms_when_clean_eV": 1.13, "largest_move_of_a_slab_atom_Å": 0.44, "wavenumbers_cm-1": "233i 42 72 134 148 161 198 247 362 539 603 691 1185 1359 1388 2912 2966 3033", "structure_Å": "C1 0.00 0.00 2.10; H2 1.03 -0.14 2.47; H3 -0.35 -1.03 1.93; H4 -0.60 0.48 2.88; Si5 1.19 1.87 1.22; Cl6 1.70 2.50 3.14; Si(s) -0.66 0.63 0.21; Ti(s) 0.69 2.60 -1.01; Si(s) 2.67 1.00 -0.52"}}, "run_times": ["a search for a fragment's poses with the learned potential PET-MAD (78 atoms): 488 s on 16 vCPUs (AMD EPYC).", "a search for a step's saddles with the learned potential PET-MAD (78 atoms): 684 s on 16 vCPUs (AMD EPYC).", "rev-vdW-DF2 search for a saddle and its ends in our DFT code, with the learned potential PET-MAD choosing the steps, 2 runs (78 atoms): 637 to 1,093 s each on 16 vCPUs (AMD EPYC).", "rev-vdW-DF2 relaxation of a slab in our DFT code (72 atoms): 25 s on 16 vCPUs (AMD EPYC).", "rev-vdW-DF2 single point on a slab in our DFT code, with a search for lower electronic states, 3 runs (72 to 78 atoms): 15 to 178 s each on 16 vCPUs (AMD EPYC).", "r²SCAN+rVV10 single point on a slab in our DFT code, with a search for lower electronic states, 2 runs (72 to 78 atoms): 68 to 157 s each on 16 vCPUs (AMD EPYC).", "optB88-vdW single point on a slab in our DFT code, with a search for lower electronic states, 2 runs (72 to 78 atoms): 23 to 62 s each on 16 vCPUs (AMD EPYC).", "RPBE single point on a slab in our DFT code, with a search for lower electronic states, 2 runs (72 to 78 atoms): 31 to 34 s each on 16 vCPUs (AMD EPYC).", "searches for saddles and their ends with a learned potential, and not DFT (78 atoms): 20 s on one shared H100.", "rev-vdW-DF2 force constants of an adsorbate by finite differences in our DFT code (78 atoms): 483 s on 16 vCPUs (AMD EPYC)."]}